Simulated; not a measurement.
{"formula": "CsTl6Bi2", "space_group": "P4/mmm", "property": "optical response and colour of a metal", "method": {"name": "r²SCAN+rVV10", "program": "dft", "known_error": "In our tests on 21 metals, its reflectance near 633 nm missed the measured one by 4 percentage points in the median, but by 19 to 28 in copper, TiN and AuAl₂, and in an earlier test by 38 in VN."}, "notes": ["The spectrum is that of independent particles, without local fields or spin–orbit coupling. The free electrons' damping isn't calculated, but taken as 0.1 eV. The transitions between bands are smeared by 0.1 eV, and their lifetimes, which would smooth peaks and dips, are left out.", "A reflectance is a flat surface's at normal incidence, and the colour is that of its mirror reflection in daylight. They and ε are means over polarisations. The film is free-standing and has that mean ε, and the sunlight is AM1.5G. The sphere is far smaller than the wavelength, and a value for a range is a mean over photon energy. The dip is the lowest clear local minimum from 390 to 750 nm, and its place is only rough.", "The lowest plasmon is taken as the first energy at which ε₁ rises through zero with an ε₂ under 2, or under 5 if that zero is sharp. The strongest peak of energy loss can lie far higher. Over 8 eV ε₁ often grazes zero, so the plasmon can be many eV wide, and another zero could have counted. Its energy hasn't been tested against measurement."], "caution": "The crystal's structure or ground state is in some doubt; see the notes after the results.", "values": {"unscreened_plasma_energy_of_free_electrons_eV": 3.87, "least_unscreened_plasma_energy_over_polarisations_eV": 3.81, "polarisation_of_plasmon_and_onset": "none, as they are those of the mean ε", "lowest_plasmon_eV": 9.47, "interband_onset_eV": null, "reflectance_percent": {"450 nm": 62, "550 nm": 62, "633 nm": 58, "650 nm": 57}, "permittivity_at_633_nm": {"ε1": -4.2, "ε2": 25}, "dip_in_reflectance": {"wavelength_nm": 690, "reflectance_percent": 56}, "interband_ε2": {"0.5 eV": 47, "0.75 eV": 31, "1 eV": 29, "1.25 eV": 29, "1.5 eV": 28, "2 eV": 24, "3 eV": 12, "5 eV": 4.3}, "plasmonic_quality_−ε1/ε2_at_633_nm": 0.17, "colour_CIELAB": {"L*": 82, "a*": -1, "b*": -1, "C*": 2}, "sunlight_absorbed_by_an_opaque_piece_percent": 38, "daylight_through_a_10_nm_film_percent": 20, "width_of_hyperbolic_range_eV": 0.0, "absorption_of_a_small_sphere_in_water_um2_per_um3": {"400 to 700 nm": 15, "700 to 1350 nm": 5.6}, "mean_interband_ε2_from_800_to_2500_nm": 31}, "structure": {"cell": {"a": 5.302, "c": 11.042}, "sites": [["Cs", "1a", 0, 0, 0], ["Tl", "1b", 0, 0, 0.5], ["Tl", "1d", 0.5, 0.5, 0.5], ["Tl", "4i", 0, 0.5, 0.3114], ["Bi", "2h", 0.5, 0.5, 0.1404]], "relaxed_in": "r²SCAN+rVV10", "starting_structure": "a calculated one from the Alexandria database"}, "ground_state": {"method": "r²SCAN+rVV10", "program": "dft", "energy_above_hull_meV_per_atom": 35, "magnetic_order": "none"}, "notes_on_the_results": {"notes": ["The free electrons' plasma energy is 3.87 eV (3.9 across c and 3.8 along c). The mean ε₁ first rises through zero at 1.05 eV, but with an ε₂ of 31 that is too damped to count as a plasmon. The lowest zero that is sharp, or has little loss, is the plasmon at 9.47 eV.", "The mean ε₂ of the transitions between bands is already over 1 at 0.3 eV, the lowest energy that is looked at, so no onset is given. A clear window, in which it stays under 1 just above the plasmon, is looked for only where the plasmon lies under 5 eV.", "At 633 nm, by axis, ε is 0.88 + 19i across c and −14 + 37i along c. Depending on the polarisation, it reflects 52% across c and 70% along c, a contrast of 18 points.", "The absorption of a small sphere of it in water has no strong, clear peak between 0.5 and 5 eV, but rises to 120 μm² per μm³ by 5 eV. The sphere's plasmon needs ε₁ near −3.5 and a small ε₂.", "From 0.75 eV to 1.59 eV, ε₁ is negative for one polarisation and positive for another, and that is the widest of several such stretches. But to count as hyperbolic it has to be larger in size than ε₂ in both, and no such range is 0.05 eV wide. Within that stretch it comes nearest at 1.16 eV, where ε is −11 + 25i across c and 22 + 42i along c.", "The remaining notes are on the crystal's structure and ground state.", "Spin–orbit coupling takes the ground state's density of states at the Fermi level from 0.53 to 0.36 per eV per atom. So large a change may come from a sharp peak, and is then unreliable."]}, "run_times": {"this_property": ["r²SCAN+rVV10 single point with independent-particle optics (9 atoms, 192 k-points, 48-point k-mesh for the optics, 142 bands, k·p interpolation between the k-points): 34 s on 4 vCPUs (AMD EPYC)."]}}